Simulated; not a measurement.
{"formula": "Ru2Ge3", "space_group": "Pbcn", "property": "point defect", "of": {"defect": "P on Ge's site", "site": ["Ge", "8d", 0.074, 0.2158, 0.9591]}, "method": {"name": "HSE06 supercell at one k-point, with the atoms relaxed from where r²SCAN left them after a search in PBEsol, and corrected for its size, with r²SCAN's changes of energy in a larger supercell of 160 atoms", "program": "VASP 6.6.1, with our DFT code for the band gap and the permittivities, and pydefect 0.10.1 for the correction", "known_error": "Twenty donors' levels were 0.13 eV from measured ones on average, but the eight deeper than 0.1 eV were 0.3 off and the worst 1.2; those tests had no larger supercell and no relaxation in the hybrid."}, "notes": ["Only the nearest neighbours are listed, so longer bonds may be left out. An element's sites are numbered in the order in which the structure lists them.", "A shallow level's depth isn't the hybrid's own, since the model takes its mass and permittivity from the study in r²SCAN.", "The remaining notes are on the crystal's structure and ground state.", "In an intermetallic compound, boride, carbide or silicide of a transition metal, the gap in r²SCAN can be too wide as well as too narrow."], "caution": "Some of these results are doubtful; see the notes after them.", "structure": {"cell": {"a": 11.462, "b": 9.248, "c": 5.726}, "sites": [["Ru", "4c", 0, 0.0434, 0.25], ["Ru", "4c", 0, 0.5741, 0.25], ["Ru", "8d", 0.2462, 0.1877, 0.2414], ["Ge", "8d", 0.074, 0.2158, 0.9591], ["Ge", "8d", 0.1344, 0.3989, 0.4025], ["Ge", "8d", 0.1749, 0.0666, 0.5878]], "relaxed_in": "r²SCAN", "starting_structure": "a calculated one from the Materials Project"}, "values": {"host_band_gap_eV": 0.87, "stable_charges": [1, 0], "transition_levels": [{"charges": "+1/0", "above_valence_band_eV": 0.87, "below_conduction_band_eV": 0.0, "kind": "shallow donor"}]}, "ground_state": {"method": "r²SCAN", "program": "our DFT code", "energy_above_hull_meV_per_atom": 0, "magnetic_order": "none"}, "notes_on_the_results": {"notes": ["Charges from +1 to −1 were calculated, in a supercell of 80 atoms whose images lie 10.9 Å apart. There, at one mean-value k-point, away from Γ, VASP relaxed 51 defect structures with PBEsol, and then, with r²SCAN, the best at each charge that the defect held. A relaxation stops, often at its first step in the second functional, once it is predicted to gain under 4 meV more in the first or 8 meV in the second, and that gain is counted. One that runs out of steps may have up to 50 meV left. The size correction (after Kumagai and Oba) uses a static permittivity of 57 to 106 by axis, from our DFT code's perturbation theory with r²SCAN. That functional gives this crystal a direct gap of only 0.53 eV, so the permittivity is a rough one, from a coarse k-mesh that avoids the points of high symmetry. Each of three sites of Ge had its own search through the charges. The numbers here are for the site Ge1, on which the defect costs least in r²SCAN, to within 0.05 eV, at a charge of +1.", "VASP then relaxed the perfect cell and two of the defect's structures in HSE06, on the same lattice. The perfect cell's atoms moved by up to 0.01 Å, which gained 0.01 eV, and the defect's structures were given the same moves beforehand. The valence-band top is the perfect cell's highest level, moved by r²SCAN's step from its k-point to the true top, and the gap of 0.9 eV is HSE06's by our DFT code.", "With r²SCAN, VASP also relaxed the states that are stable or nearly so in a larger supercell, of 160 atoms whose images lie 14.7 Å apart, and corrected them likewise. That changed their energies by +0.01 eV at +1. HSE06 wasn't run in that cell, and its energies at those charges are given the same changes.", "As the Fermi level rises through the gap, the defect's charge goes from +1 to 0. (+1/0) is shallow: no deeper state of its electron was found, and a hydrogen-like model with a calculated band mass of 2 free-electron masses binds it by under 0.01 eV. No negative state was found to be stable in the gap.", "Counting from the valence-band top, the study from r²SCAN's energies, in the same gap, has (+1/0) shallow, under 0.01 eV from the conduction-band bottom by a hydrogen-like model.", "At a charge of +1, it has 5 Ru at 2.36 to 2.66 Å and 3 Ge at 2.73 to 2.92 Å, where Ge had 5 Ru at 2.43 to 2.82 Å and 3 Ge at 2.78 to 2.95 Å.", "In HSE06 some of the charge is in a band at a charge of 0, so that state is left out.", "The defect's own relaxation in HSE06 gained 0.01 eV at +1.", "This method can miss carriers that trap themselves on low-spin Co in its oxides, so it may miss one on Ru here, and a shallow level may in truth be deep. At a charge of −1 the extra electrons spread widely from each of the search's usual starting structures that settled in PBEsol, whose conduction band lies too low. So four distorted starting structures were relaxed again at a k-point where that band lies 0.10 eV higher. None gave a settled structure with those electrons localised in the gap. A DX centre isn't ruled out.", "The levels on the other sites are only for information, and are from r²SCAN's energies in the first supercell, counted from HSE06's valence-band top. On Ge2 it costs 0.05 eV more in mid-gap, and has (+1/0) shallow, under 0.01 eV from the conduction-band bottom by a hydrogen-like model. On Ge3 it costs 0.07 eV more in mid-gap, and has (+1/0) shallow, under 0.01 eV from the conduction-band bottom by a hydrogen-like model.", "These further numbers aren't settled. A state at a charge of 0 isn't counted, since some of the charge is in a band. If it is counted, then by HSE06's own states, at +1 and 0, (+1/0) lies 0.08 eV inside the conduction band. The energy of so spread an electron depends on the cell. At its one k-point, the perfect crystal's lowest empty level lies 0.28 eV above the conduction-band bottom, and the electron gains up to 0.11 eV by exchange with itself."]}, "run_times": {"this_property": ["Our DFT code, r²SCAN single point (40 atoms, 16 k-points): 32 s on 4 vCPUs (AMD EPYC).", "Our DFT code, HSE06 single point with band energies (40 atoms, 16 k-points, bands at 4 k-points): 6.2 min on 32 vCPUs (AMD EPYC).", "Our DFT code, r²SCAN single point with band energies (40 atoms, 32 k-points, bands at 4 k-points): 18 s on 16 vCPUs (AMD EPYC).", "Our DFT code, r²SCAN DFPT permittivity and Born charges with their ground state (40 atoms, 16 k-points): 25 min on 16 vCPUs (AMD EPYC).", "Our DFT code, r²SCAN DFPT Γ-point phonons with their ground state (40 atoms, 16 k-points): 6.5 h on 16 vCPUs (AMD EPYC).", "pydefect, finite-size charge corrections, 50 runs: 2 to 3 s each on 4 vCPUs, summing to 1.7 min.", "Its runs, timed or not, include those on the perfect crystal, and the semilocal search for the defect's structures."]}}